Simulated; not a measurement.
{"formula": "Cd4Al6MoO16", "space_group": "I-43m", "property": "dielectric response", "method": {"name": "r²SCAN perturbation theory, at 0 K", "program": "dft", "known_error": "In our tests against measurements, in r²SCAN, electronic permittivities under 5, in transition metals' compounds, were typically 10% off (4 crystals), and static ones under 20 were 4% off (85, mostly measured at room temperature)."}, "notes": ["The indices and the reflectance, at normal incidence, hold well below the gap and above the vibrations, and the polarisability is by Clausius and Mossotti's relation.", "Tensors have x along a and y in the plane of a and b, and a Born tensor is that of the atom at its site's listed position, with a row for each direction of the field. An element's sites are numbered in the structure's order.", "The listed frequencies are harmonic, at Γ and transverse, with each degenerate set given once, and a negative one is imaginary. Stability away from Γ wasn't calculated.", "The static permittivity is for a cell that keeps its shape, so it leaves out any part from a piezoelectric strain.", "The remaining notes are on the crystal's structure and ground state.", "In a wide-gap oxide of Ti, V, Nb, Ta, Mo or W, the gap in r²SCAN is typically 0 to 15% below the measured edge of absorption, by our tests."], "caution": "Some of these results are doubtful; see the notes after them.", "structure": {"cell": {"a": 9.209}, "sites": [["Cd", "8c", 0.2504, 0.2504, 0.2504], ["Al", "12d", 0.25, 0.5, 0], ["Mo", "2a", 0, 0, 0], ["O", "8c", 0.1105, 0.1105, 0.1105], ["O", "24g", 0.1444, 0.1444, 0.5658]], "relaxed_in": "r²SCAN", "starting_structure": "a calculated one from the Materials Cloud three-dimensional crystals database, as copied in the data set Massive Atomic Diversity"}, "values": {"static_permittivity": 6.63, "electronic_permittivity": 2.98, "ionic_permittivity": 3.65, "refractive_index": 1.72, "principal_refractive_indices": [1.725, 1.725, 1.725], "birefringence": 0.0, "reflectance_below_the_gap": 0.071, "electronic_polarisability_Å3_per_formula_unit": 37.0, "static_permittivity_tensor": [[6.63, 0, 0], [0, 6.63, 0], [0, 0, 6.63]], "electronic_permittivity_tensor": [[2.98, 0, 0], [0, 2.98, 0], [0, 0, 2.98]], "born_charges_e": [{"site": "Cd", "mean": 2.33, "tensor": [[2.33, -0.02, -0.02], [-0.02, 2.33, -0.02], [-0.02, -0.02, 2.33]]}, {"site": "Al", "mean": 2.59, "tensor": [[2.17, 0, 0], [0, 2.79, -0.02], [0, 0.02, 2.79]]}, {"site": "Mo", "mean": 3.82}, {"site": "O1", "mean": -1.67, "tensor": [[-1.67, -0.95, -0.95], [-0.95, -1.67, -0.95], [-0.95, -0.95, -1.67]]}, {"site": "O2", "mean": -1.83, "tensor": [[-1.86, 0.39, -0.31], [0.39, -1.86, -0.31], [-0.16, -0.16, -1.77]]}], "infrared_active_frequencies_cm-1": [50, 132, 141, 263, 309, 315, 384, 437, 635, 674, 835, 877], "permittivity_that_each_adds": [0.26, 1.11, 0.56, 0.04, 0.03, 0.05, 0.34, 0.31, 0.37, 0.01, 0.36, 0.2], "other_optical_frequencies_cm-1": [-22, 98, 101, 132, 162, 171, 224, 244, 290, 319, 371, 495, 534, 540, 553, 816, 848, 871, 888, 964], "highest_polar_longitudinal_frequency_cm-1": 947}, "ground_state": {"method": "r²SCAN", "program": "dft", "energy_above_hull_meV_per_atom": 39, "magnetic_order": "none"}, "notes_on_the_results": {"notes": ["Of the 3.65 that the ions add to the mean permittivity, 1.11 comes from the vibration at 132 cm⁻¹ (kinetic energy 45% O, 33% Cd and 22% Al), 0.56 from that at 141 cm⁻¹ (40% Cd, 35% O and 25% Mo) and 0.37 from that at 635 cm⁻¹ (68% Al and 32% O).", "The lowest optical vibration's kinetic energy is 92% O, and the highest one's 100% O.", "The lowest frequency is too near zero to tell whether the crystal would distort, since for such a vibration a real one under 31 cm⁻¹ can't be told from an imaginary one.", "By site, the lowest vibration's kinetic energy is 91% O1."]}, "run_times": {"this_property": ["r²SCAN DFPT Γ-point phonons, permittivity and Born charges with their ground state (27 atoms, 3×3×3 k-mesh, further k-points of its own for the field's response): 53 s on 16 vCPUs (AMD EPYC)."]}}